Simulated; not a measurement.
{"formula": "NiTcBr6", "space_group": "P-31m", "property": "relaxed structure and formation energy", "method": {"name": "r²SCAN+U+rVV10 (U = 2.4 eV on Ni)", "program": "dft", "known_error": "On oxides and halides with a U in our tests, it missed measured formation enthalpies by 0.03 eV per atom and volumes by 2% on average. Its competing phases and elements may have used any of our builds. Put on one zero, their energies agreed within 0.13 meV per atom in nine of ten, but about one magnetic run in fifty ended in another state."}, "notes": ["A learned potential took the relaxation's first steps, and DFT finished it. No distortion of lower symmetry was looked for, except any that an order of spins or orbitals brings, so the crystal may be unstable against one.", "The hull is built from a list of measured and predicted phases of these elements, in the same method. Most of those were relaxed by a learned potential and then loosely by DFT, which in a few left the potential's cell as it was.", "The energies of the metals with a U, and of O₂, F₂ and Cl₂, each have a shift that is fitted to measured formation enthalpies.", "The density takes Tc's mass number as 98.", "The formation energy is relative to Ni's fitted energy, hcp Tc and solid Br₂.", "Our list of phases has no other structure of this formula, so none was compared.", "Technetium has no stable isotope, so this crystal is radioactive.", "Its gap is called direct or indirect in the zone of the magnetic cell, which is twice as large as the crystal's primitive cell and folds its bands.", "r²SCAN+U+rVV10 can choose the wrong magnetic order, or give one to a crystal that really has none."], "caution": "Some of these results are doubtful; see the notes after them.", "values": {"formation_energy_eV_per_atom": -0.585, "energy_above_hull_meV_per_atom": 19, "band_gap_eV": 1.58, "gap_is_direct": true, "least_direct_gap_eV": 1.58, "density_g_per_cm3": 4.74, "volume_Å3_per_atom": 27.87, "magnetic_order": "antiferromagnetic", "kind_of_order_is_decided_in_this_method": true, "net_moment_μB_per_formula_unit": 0.0, "dimensions_of_bonding": 1, "is_polar": false, "nearest_neighbours_Å": {"Tc–Br": 2.52, "Ni–Br": 2.55}, "neighbours": {"Ni": "6 Br at 2.55 Å [NiBr₆ octahedron, angles 86 to 94°]", "Tc": "6 Br at 2.52 Å [TcBr₆ octahedron]", "Br": "1 Tc at 2.52 Å and 1 Ni at 2.55 Å (Tc–Br–Ni 75°)"}, "shortest_distances_of_other_pairs_Å": {"Ni–Tc": 3.09}, "lowest_mixture_of_other_formulas": [{"formula": "TcBr4", "space_group": "Pbca", "share_of_atoms": 0.625, "formation_energy_eV_per_atom": -0.566, "structure_is_from": "the Materials Project"}, {"formula": "NiBr2", "space_group": "R-3m", "share_of_atoms": 0.375, "formation_energy_eV_per_atom": -0.666, "structure_is_from": "the Materials Project"}], "energy_above_that_mixture_meV_per_atom": 19}, "structure": {"cell": {"a": 6.456, "c": 6.178}, "sites": [["Ni", "1a", 0, 0, 0], ["Tc", "1b", 0, 0, 0.5], ["Br", "6k", 0.3108, 0, 0.254]], "relaxed_in": "r²SCAN+U+rVV10 (U = 2.4 eV on Ni)", "before_relaxation": {"source": "a calculated one from the Alexandria database", "space_group": "C2/m", "cell": {"a": 7.134, "b": 12.445, "c": 6.161, "beta": 90.63}, "sites": [["Ni", "2a", 0, 0, 0], ["Tc", "2c", 0, 0, 0.5], ["Br", "4i", 0.283, 0, 0.2554], ["Br", "8j", 0.1414, 0.1405, 0.7498]]}}, "notes_on_the_results": {"notes": ["The crystal's relaxation began in space group C2/m with 8 atoms in the primitive cell, and ended within 0.03 Å of the higher symmetry of space group P-31m.", "Through its 6 Br, Ni shares faces with 2 Tc. Through its 6 Br, Tc shares faces with 2 Ni.", "The strongest bonds, judged by their lengths, form chains, and the shortest contact between those is Br–Br at 3.86 Å.", "Occupations of the d shells' natural orbitals, out of 1 for each spin, with U = 2.4 eV on Ni: Ni, majority 1.00 × 4, 0.99 and minority 1.00 × 3, 0.22 × 2.", "The crystal has moments on Tc, which has no U, and in our tests on such compounds the gap in r²SCAN+U+rVV10 was typically a third of HSE06's."]}, "run_times": {"relaxation_and_ground_state": ["The learned potential PET-OMat, first guess at the structure, which DFT may not use (8 atoms): 9 s on 4 vCPUs (Intel Xeon).", "r²SCAN+U+rVV10 single point, 12 runs: from 6 s (8 atoms, 36 k-points, light settings) to 35 s (16 atoms, 20 k-points, spin-polarised, light settings) on 4 vCPUs (Intel Xeon), summing to 4.8 min.", "r²SCAN+U+rVV10 single point, 5 runs (spin-polarised, light settings): from 5 s to 21 s (both of those: 16 atoms, 32 k-points) on 16 vCPUs, summing to 62 s.", "r²SCAN+U+rVV10 relaxation, 7 runs (spin-polarised): from 8 s (8 atoms, 45 k-points, 2 steps) to 23 s (16 atoms, 24 k-points, 6 steps) on 16 vCPUs, summing to 99 s.", "r²SCAN+U+rVV10 single point with band energies, 2 runs (16 atoms, 90 k-points, spin-polarised): 32 s (bands at 25 k-points) and 47 s (bands at 75 k-points) on 16 vCPUs (Intel Xeon).", "Together these used 84 vCPU-minutes."]}}